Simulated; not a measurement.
{"formula": "C16H15AgClN3", "space_group": "P-1", "property": "refractive index and optical absorption", "method": {"name": "r²SCAN+rVV10 by independent particles, moved to HSE06's gap, without excitons, local fields, phonons or spin–orbit coupling", "program": "dft", "known_error": "In our tests on three crystals of molecules or rare-gas atoms the refractive index was 6 to 9% too high, partly because their relaxed cells are denser than the measured ones."}, "notes": ["Local fields, which are strong in a molecule or a molecular ion, would lower the index most along its bonds, and can halve the birefringence.", "The onsets rest on HSE06's gap, which is too narrow in such crystals, and leave out excitons, which lower a real edge and so take back much of that error, or reverse it. In our two tests, that gap lay 0.3 and 0.4 eV above the measured edge of absorption.", "Coordinates of k are in the reciprocal axes of the conventional cell.", "The remaining notes are on the crystal's structure and ground state.", "r²SCAN+rVV10 puts Cu's and Ag's filled d levels too high, so such a compound's gap is typically 0.6 to 1.1 eV too narrow, and can close."], "caution": "Some of these results are doubtful; see the notes after them.", "structure": {"cell": {"a": 5.941, "b": 11.544, "c": 11.872, "alpha": 111.15, "beta": 102.41, "gamma": 90.87}, "sites": [["Ag", "2i", 0.1751, 0.4972, 0.1208], ["C", "2i", 0.0134, 0.1581, 0.4802], ["C", "2i", 0.0325, 0.3182, 0.0036], ["C", "2i", 0.0179, 0.966, 0.26], ["C", "2i", 0.1497, 0.7587, 0.99], ["C", "2i", 0.1872, 0.9803, 0.7255], ["C", "2i", 0.1878, 0.8839, 0.614], ["C", "2i", 0.2174, 0.1039, 0.4639], ["C", "2i", 0.2206, 0.0069, 0.3534], ["C", "2i", 0.273, 0.274, 0.8452], ["C", "2i", 0.2905, 0.3558, 0.3723], ["C", "2i", 0.2598, 0.6135, 0.8012], ["C", "2i", 0.2919, 0.7297, 0.8989], ["C", "2i", 0.4, 0.2093, 0.1797], ["C", "2i", 0.4328, 0.3253, 0.2775], ["C", "2i", 0.3948, 0.5869, 0.7151], ["C", "2i", 0.4654, 0.8176, 0.9069], ["N", "2i", 0.0267, 0.8687, 0.1462], ["N", "2i", 0.1022, 0.2442, 0.9042], ["N", "2i", 0.1819, 0.8707, 0.0833], ["H", "2i", 0.0082, 0.2344, 0.5656], ["H", "2i", 0.1262, 0.2969, 0.3372], ["H", "2i", 0.1265, 0.5429, 0.7917], ["H", "2i", 0.1964, 0.2488, 0.7467], ["H", "2i", 0.255, 0.4536, 0.4006], ["H", "2i", 0.2664, 0.1391, 0.1707], ["H", "2i", 0.3425, 0.0115, 0.8002], ["H", "2i", 0.3207, 0.3742, 0.8892], ["H", "2i", 0.3451, 0.8399, 0.6014], ["H", "2i", 0.3746, 0.1384, 0.537], ["H", "2i", 0.3756, 0.9615, 0.3386], ["H", "2i", 0.3832, 0.3414, 0.4558], ["H", "2i", 0.4262, 0.2256, 0.8579], ["H", "2i", 0.3685, 0.4953, 0.6416], ["H", "2i", 0.4949, 0.9078, 0.9825], ["Cl", "2i", 0.3151, 0.6875, 0.2881]], "relaxed_in": "r²SCAN+rVV10", "starting_structure": "a measured one from the Crystallography Open Database"}, "values": {"refractive_index_at_long_wavelengths": 1.83, "electronic_permittivity": 3.35, "refractive_index_at_589_nm": 1.89, "refractive_index_at_589_nm_by_polarisation": {"at 40° from b": 1.67, "at 35° from a": 1.88, "at 46° from c": 2.11}, "birefringence_at_long_wavelengths": 0.375, "birefringence_at_589_nm": 0.438, "abbe_number": 17, "onset_of_direct_absorption_at_1_per_μm_eV": 3.53, "onset_above_band_gap_eV": 0.02, "onset_of_direct_absorption_at_10_per_μm_eV": 3.96, "direct_absorption_at_589_nm_per_μm": 0, "efficiency_of_an_ideal_solar_cell_0.5_μm_thick_by_direct_absorption_percent": 0.7}, "ground_state": {"method": "r²SCAN+rVV10", "program": "dft", "energy_above_hull_meV_per_atom": 253, "magnetic_order": "none"}, "notes_on_the_results": {"notes": ["Every transition is moved up by 0.90 eV, which makes the least direct gap 3.53 eV, as in HSE06. That is also its band gap, to within 0.02 eV.", "The transition across r²SCAN+rVV10's least direct gap, at the zone-boundary point k = (0.5, 0, −0.5), is weak: its Kane energy 2|p|²/m is 0.09 eV, as a mean over polarisations. The first transition at that point whose mean Kane energy is 1 eV or more lies 0.69 eV higher.", "Some polarisation reaches 1 per μm at 3.53 eV, but from 3.75 to 3.91 eV none does, and only at 4.22 eV do they all. The first polarisation lies at 33° from a and the last at 27° from b, 84° apart. In between, the strongest absorption falls back to 0.00 per μm, at 3.84 eV.", "Up to 11 eV, the mean ε₂, smoothed by 0.1 eV, has peaks of 3.2 at 4.1 eV, 2.6 at 5.1 eV, 4.7 at 6.4 eV and 1.6 at 7.7 eV.", "A weaker band lies below the main absorption, and the onset at 1 per μm may be either's.", "The remaining notes are on the crystal's structure and ground state.", "Its volume ends 6% smaller than in the measured structure from which it began. The calculation leaves out thermal and zero-point expansion."]}, "run_times": {"this_property": ["HSE06 single point with band energies (72 atoms, 12 k-points, bands at 4 k-points): 48 s on 32 vCPUs (Intel Xeon).", "r²SCAN+rVV10 single point with independent-particle optics (72 atoms, 36 k-points, 18-point k-mesh for the optics, 297 bands, k·p interpolation between the k-points): 1.9 min on 16 vCPUs (Intel Xeon).", "r²SCAN+rVV10 single point with independent-particle optics (72 atoms, 36 k-points, 1 k-point for the optics, 102 empty bands): 1.8 min on 16 vCPUs (Intel Xeon).", "Together these used 84 vCPU-minutes."]}}